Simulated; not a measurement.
{"formula": "CdBeSe2", "space_group": "Pna2_1", "property": "point defect", "of": {"defect": "Be vacancy"}, "method": {"name": "r²SCAN supercell at one k-point, searched from several starting structures in PBEsol, corrected for its size, and set against HSE06's band edges", "program": "VASP 6.6.1, with our DFT code for the band edges and the permittivity, and pydefect 0.10.1 for the correction", "known_error": "This sort of defect wasn't checked systematically, but donors' levels deeper than 0.1 eV were 0.4 eV from measured ones on average, and anion vacancies' 0.6 eV, and localised holes were up to 0.8 eV too deep; formation energies were 0.5 eV off for Schottky and Frenkel pairs, nearly all in halides, and a like calculation of neutral oxygen vacancies was 0.8 eV off."}, "notes": ["Charges from +4 to −2 were calculated, in a supercell of 64 atoms whose images lie 12.4 Å apart. There, at one mean-value k-point, away from Γ, VASP relaxed 44 defect structures with PBEsol, and then, with r²SCAN, the best at each charge that the defect held. A relaxation stops, often at its first step in the second functional, once it is predicted to gain under 4 meV more in the first or 8 meV in the second, and that gain is counted. One that runs out of steps may have up to 50 meV left. The size correction (after Kumagai and Oba) uses a static permittivity of 9.0 to 9.7 by axis.", "The remaining notes are on the crystal's structure and ground state.", "The gap in r²SCAN is typically 20 to 30% too narrow, by our tests."], "caution": "Some of these results are doubtful; see the notes after them.", "values": {"host_band_gap_eV": 2.81, "stable_charges": [0, -1, -2], "further_charges_may_be_stable": true, "transition_levels": [{"charges": "0/-1", "above_valence_band_eV": null, "below_conduction_band_eV": null}, {"charges": "-1/-2", "above_valence_band_eV": 1.25, "below_conduction_band_eV": 1.57, "kind": "hole localised at the defect"}], "formation_energy_with_fermi_level_at_valence_band_top_eV": {"0": 1.79, "-1": 2.46, "-2": 3.7}, "formation_energy_with_fermi_level_in_mid_gap_eV": 0.89, "growth_for_these_energies": {"favours_the_defect": "most", "chemical_potentials_from_elements_at_0_K_eV": {"Be": -1.88}, "in_equilibrium_with": ["the phases into which the crystal would decompose, in its place", "elemental Se", "solid BeSe from the Materials Project"]}, "opposite_growth": {"chemical_potentials_from_elements_at_0_K_eV": {"Be": -0.35}, "in_equilibrium_with": ["the phases into which the crystal would decompose, in its place", "elemental Cd", "solid BeSe from the Materials Project", "solid CdSe from the Materials Project"], "adds_to_formation_energy_eV": 1.53}, "unpaired_electrons": {"0": 0, "-1": 1, "-2": 0}, "capture_of_a_carrier": {"charge_before": -1, "captures": "electron", "zero_phonon_line_eV": 1.57, "relaxation_energy_eV": 0.42, "mean_phonon_energy_meV": 31, "huang_rhys_factor": 13.4, "classical_barrier_to_nonradiative_capture_eV": 0.8, "emission_peak_if_radiative_eV": 1.15, "emission_width_at_300_K_eV": 0.37}}, "structure": {"cell": {"a": 6.785, "b": 8.032, "c": 6.525}, "sites": [["Cd", "4a", 0.0887, 0.1227, 0], ["Be", "4a", 0.0719, 0.6258, 0.0014], ["Se", "4a", 0.0534, 0.5982, 0.6575], ["Se", "4a", 0.109, 0.1518, 0.5961]], "relaxed_in": "r²SCAN", "starting_structure": "a calculated one from the Alexandria database"}, "ground_state": {"method": "r²SCAN", "program": "our DFT code", "energy_above_hull_meV_per_atom": 26, "magnetic_order": "none"}, "notes_on_the_results": {"notes": ["Aligned by the mean electrostatic potential, HSE06's valence-band top lies 0.30 eV below r²SCAN's, and its conduction-band bottom 0.13 eV above r²SCAN's, whose gap is 2.38 eV with the supercell's settings. Unless it is said below, a deep level stays put while those edges move, so its depth changes by that edge's shift.", "The level (0/−1) isn't settled, since if the localised hole comes out too deep, it comes out too near the valence band. The crossing (0/−2) doesn't depend on that, and lies 0.96 eV above the valence-band top. At the level (−1/−2) the hole is localised on a single Se (one with 1 Be and 2 Cd neighbours). Its energy is taken from the orbital that it empties, in the distorted cell with that orbital filled, since r²SCAN would spread it out, and moves with the valence-band top from r²SCAN to HSE06.", "At a charge of −2, its 4 nearest Se (at first 2.24 to 2.26 Å away) move by under 0.05 Å on average. At a charge of 0, one Se atom nearby moves 1.0 Å towards the site, and then has 1 Se at 2.42 Å and 2 Cd at 2.69 Å. At a charge of −1 the defect has the localised hole. 55% of its orbital is on one Se, with 12% on another Se nearby. The first Se's bond to Be, of 2.17 Å, lengthens by 0.06 Å, and its 2 bonds to Cd, of 2.58 Å, lengthen by 0.09 Å. The Se moves 0.25 Å relative to those neighbours.", "These energies put the crystal 26 meV per atom above its competing phases of other formulas, which is within the functional's error, so it is taken as level with them, which narrows the chemical potentials' range or fixes them.", "At a charge of −1 the defect can capture an electron from the conduction-band bottom, which frees 1.57 eV. The atoms then move, by 4.2 amu^½ Å in mass-weighted distance, and give 0.42 eV to phonons, so the emission peaks at 1.15 eV. Of that relaxation, 0.10 eV is the correction for the cell's size, mostly for the ions' polarisation beyond it. The motion and its forces are only those within the cell. By the forces that set off that motion, the phonons' mean energy is 31 meV, and so the Huang–Rhys factor is 13. That makes the band 0.27 eV wide at half its height in the cold, and 0.37 eV at 300 K. The two states' parabolas cross 0.80 eV up, which is the classical barrier to capture without light. Any error in HSE06's gap passes into these energies. Stiff modes rule the phonons' mean energy, so the Huang–Rhys factor is a lower bound. In our tests in GaN, this method's emission peaks were 0.15 to 0.9 eV too low.", "At a charge of 0 or above, the vacancy's holes can bond the anions around it in many ways. So further starting structures brought those anions together, or moved one towards the empty site. The most promising new structures, if any, were also relaxed in r²SCAN, and count where it finds them clearly lower. A still lower one isn't ruled out. At a charge of +2, r²SCAN's own state would be stable. It is left out, since this method can't put a further hole's energy on the same footing as the trapped first one's, so the defect may well turn positive.", "These further numbers aren't settled. A state at a charge of +2 isn't counted, since this method can't put a further, loosely held hole on the same footing as the trapped first one. If it is counted, then by r²SCAN's own states, at +4, +3, +2, +1, 0, −1 and −2, without the trapped one, (+2/0) lies 0.24 eV above the valence-band top.", "These numbers aren't settled, and are only for information. Counted from the valence-band top, the runs put the level (0/−1) at 0.67 eV.", "With the Fermi level less than 0.96 eV below the conduction-band bottom its energy is below zero, so it would form until it had pushed the Fermi level back.", "The charge −1 is stable by only 0.29 eV, which is within this method's error, so it may not be stable at all. Only the nearest neighbours are listed, so longer bonds may be left out. HSE06 often makes so wide a gap too narrow, by a few tenths of an eV or, in the widest, by over 2 eV, so levels may lie further from one edge or both than is given, and one just inside the true gap may be missed. The edges' error also passes into the formation energies of charged states, and of those with a shallow or localised carrier."]}, "run_times": {"this_property": ["Our DFT code, r²SCAN single point (16 atoms, 36 k-points): 16 s on 4 vCPUs (AMD EPYC).", "Our DFT code, HSE06 single point (16 atoms, 36 k-points): 1.8 min on 16 vCPUs (AMD EPYC).", "Our DFT code, r²SCAN single point with band energies (16 atoms, 54 k-points, bands at 4 k-points): 22 s on 4 vCPUs (AMD EPYC).", "Our DFT code, r²SCAN DFPT Γ-point phonons, permittivity and Born charges with their ground state (16 atoms, 48 k-points, further k-points of its own for the field's response): 2.9 min on 16 vCPUs (AMD EPYC).", "pydefect, finite-size charge corrections, 47 runs: 1 to 3 s each on 4 vCPUs, summing to 1.9 min.", "Its runs, timed or not, include those on the perfect crystal, and any on an element, but not those behind its hull of competing phases."]}}